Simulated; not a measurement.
{"formula": "Nb3Pt", "space_group": "Pm-3n", "property": "shifts of the vibrations at Γ with pressure", "method": {"name": "harmonic modes at Γ, from force constants by perturbation theory in r²SCAN, in cells with 2% less and more volume, with the shape and atoms relaxed", "program": "The DFT code, with our own scripts for the modes and their slopes", "known_error": "In our only test on a metal, Sb, the slope was nearly twice the measured one, while in 14 insulators without moments, half of 62 measured slopes, all under 10 cm⁻¹ per GPa, were met within 0.4."}, "notes": ["A Grüneisen parameter is −d ln ν/d ln V, and a slope is that times the frequency over the bulk modulus, both at zero pressure and 0 K.", "In our tests, two codes' Grüneisen parameters differed by up to 0.15 for lines above 170 cm⁻¹, and mostly by up to 0.4 for those from 90 to 150, and none under 90 was compared. For a line near 90 cm⁻¹ that pressure softens fast, they were −5.9 and −4.4.", "The k-points can move a metal's low modes far: in our tests a denser mesh raised one by half in one metal, and made a large imaginary one real in another.", "The values leave out spin–orbit coupling."], "caution": "Some of these results are doubtful; see the notes after them.", "structure": {"cell": {"a": 5.171}, "sites": [["Nb", "6c", 0.25, 0, 0.5], ["Pt", "2a", 0, 0, 0]], "relaxed_in": "r²SCAN", "starting_structure": "a measured one from the Crystallography Open Database"}, "values": {"highest_mode_slope_cm-1_per_GPa": 2.5, "highest_mode_gruneisen_parameter": 2.09, "least_gruneisen_parameter_of_modes_from_50_cm-1": 1.6, "modes": [{"frequency_cm-1": 56, "symmetry": "T2u", "allowed_in": "neither Raman nor infrared", "gruneisen_parameter": 2.8, "slope_cm-1_per_GPa": 0.7, "kinetic_energy_and_motion": "Pt 78%, Nb 22%"}, {"frequency_cm-1": 99, "symmetry": "T1g", "allowed_in": "neither Raman nor infrared", "gruneisen_parameter": 1.6, "slope_cm-1_per_GPa": 0.7, "kinetic_energy_and_motion": "Nb 100%"}, {"frequency_cm-1": 116, "symmetry": "T1u", "allowed_in": "infrared", "gruneisen_parameter": 1.8, "slope_cm-1_per_GPa": 1.0, "kinetic_energy_and_motion": "Nb 99%"}, {"frequency_cm-1": 135, "symmetry": "T1u", "allowed_in": "infrared", "gruneisen_parameter": 3.1, "slope_cm-1_per_GPa": 1.9, "kinetic_energy_and_motion": "Pt 58%, Nb 42%"}, {"frequency_cm-1": 157, "symmetry": "T2g", "allowed_in": "Raman", "gruneisen_parameter": 1.8, "slope_cm-1_per_GPa": 1.3, "kinetic_energy_and_motion": "Nb 100%"}, {"frequency_cm-1": 190, "symmetry": "T2u", "allowed_in": "neither Raman nor infrared", "gruneisen_parameter": 2.49, "slope_cm-1_per_GPa": 2.2, "kinetic_energy_and_motion": "Nb 78%, Pt 22%"}, {"frequency_cm-1": 235, "symmetry": "A2g", "allowed_in": "neither Raman nor infrared", "gruneisen_parameter": 2.13, "slope_cm-1_per_GPa": 2.3, "kinetic_energy_and_motion": "Nb 100%"}, {"frequency_cm-1": 257, "symmetry": "Eg", "allowed_in": "Raman", "gruneisen_parameter": 2.09, "slope_cm-1_per_GPa": 2.5, "kinetic_energy_and_motion": "Nb 100%"}], "bulk_modulus_GPa": 215}, "ground_state": {"method": "r²SCAN", "program": "dft", "energy_above_hull_meV_per_atom": 0, "magnetic_order": "none"}, "notes_on_the_results": {"notes": ["In frozen waves, with the same functional and other k-points, the mode nearest to the one at 99 cm⁻¹ lies at 110, so that frequency is doubtful.", "In frozen waves, with the same functional and other k-points, the mode nearest to the one at 235 cm⁻¹ lies at 248, so that frequency is doubtful.", "If it's really a metal, free electrons largely hide the infrared lines.", "A separate calculation of its harmonic spectrum, by frozen waves, found no imaginary mode at its own wavevectors."]}, "run_times": {"this_property": ["r²SCAN relaxation in a fixed cell, 3 runs (8 atoms, 686 k-points, 1 step): 11 to 12 s each on 4 vCPUs (AMD EPYC), summing to 34 s.", "r²SCAN DFPT Γ-point phonons with their ground state, 3 runs (8 atoms, 686 k-points): 3.0 to 3.5 min each on 16 vCPUs, summing to 9.8 min.", "Together these used 2.7 vCPU-hours."]}}